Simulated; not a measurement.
{"formula": "Pb6WO6(BO3)2", "space_group": "Cmcm", "property": "orbital make-up of the electronic states", "method": {"name": "r²SCAN+rVV10, with Löwdin's projections of the states", "program": "our DFT code", "known_error": "In our tests on 61 crystals, our DFT code and VASP agreed within 0.05 eV on a centre and 1 point on a share nine times in ten, but another choice of orbitals often changes a share by 10 to 60% of itself, and typically moves a centre by 0.1 eV, or by 0.3 for an early metal's d and 0.7 for a metal's p."}, "notes": ["Our DFT code projects the states on free atoms' orbitals, made orthogonal by Löwdin's method, and our own script averages over energy, so counts and shares are approximate.", "A shell's centre is the mean energy of the middle 80% of its filled states, over all its element's atoms, and its marks are the means around their 10% and 90% points. Its count includes its share of the bonds, so a formally empty shell has one too.", "What a shell has below the lowest energy that is counted, as in the 2s bands of N, O and F, is left out, so its count can be short.", "Energies are from the valence-band top, and states are counted down to −12 eV, or −17 for Pb 6s. A shell may have gaps between its marks, so its centre is a mean and needn't be a level. Weight in a distant band can pull a mark far out, and the centre too.", "The shares of the highest filled and the lowest empty state are means over any states that are degenerate with them. Those within 0.3 eV can differ, since a flatter band nearby can outweigh that state.", "The rest of the states lies in shells that aren't named, such as most elements' outer s, or in no orbital, as between the atoms. Most metals' empty p shells aren't projected on, so their neighbours' counts and shares take in part of that weight.", "These states are calculated without spin–orbit coupling, which would split Pb 6p and W 5d.", "The remaining notes are on the crystal's structure and ground state.", "The gap in r²SCAN+rVV10 is typically 20 to 30% too narrow, by our tests.", "With spin–orbit coupling a gap in r²SCAN+rVV10 is usually too narrow, so it needn't be nearer the real one than the gap without."], "caution": "The crystal's structure or ground state is in some doubt; see the notes after the results.", "values": {"filled_shells": {"Pb 6s": {"electrons_per_atom": 1.8, "centre_eV": -5.9, "lower_mark_eV": -8.2, "upper_mark_eV": -1.0}, "Pb 6p": {"electrons_per_atom": 1.0, "centre_eV": -3.39, "lower_mark_eV": -6.3, "upper_mark_eV": -1.2}, "W 5d": {"electrons_per_atom": 3.2, "centre_eV": -4.9, "lower_mark_eV": -5.7, "upper_mark_eV": -3.8}, "B 2p": {"electrons_per_atom": 1.0, "centre_eV": -5.13, "lower_mark_eV": -7.2, "upper_mark_eV": -3.2}, "O 2p": {"electrons_per_atom": 4.9, "centre_eV": -3.33, "lower_mark_eV": -6.5, "upper_mark_eV": -1.3}}, "shares_within_0.3_eV_of_the_valence_band_top_percent": {"O 2p": 62, "Pb 6s": 25, "Pb 6p": 9, "W 5d": 1, "the rest": 2}, "shares_within_0.3_eV_of_the_conduction_band_bottom_percent": {"Pb 6p": 66, "O 2p": 10, "W 5d": 6, "Pb 6s": 2, "the rest": 16}, "shares_of_the_highest_filled_state_percent": {"O 2p": 61, "Pb 6s": 27, "Pb 6p": 10, "the rest": 2}, "shares_of_the_lowest_empty_state_percent": {"Pb 6p": 66, "O 2p": 9, "W 5d": 3, "Pb 6s": 2, "B 2p": 1, "the rest": 19}}, "structure": {"cell": {"a": 18.39, "b": 6.278, "c": 11.723}, "sites": [["Pb", "8g", 0.2075, 0.2013, 0.25], ["Pb", "16h", 0.1042, 0.2618, 0.5915], ["W", "4c", 0, 0.2274, 0.25], ["B", "8e", 0.2467, 0, 0], ["O", "8e", 0.171, 0, 0], ["O", "8f", 0, 0.0656, 0.1254], ["O", "8g", 0.0777, 0.3992, 0.25], ["O", "8g", 0.1455, 0.8747, 0.25], ["O", "16h", 0.2164, 0.443, 0.5972]], "relaxed_in": "r²SCAN+rVV10", "starting_structure": "a calculated one from the Materials Project"}, "ground_state": {"method": "r²SCAN+rVV10", "program": "our DFT code", "energy_above_hull_meV_per_atom": 2, "magnetic_order": "none"}, "notes_on_the_results": {"notes": ["The remaining notes are on the crystal's structure and ground state.", "The ground state's band edges weren't searched for again with spin–orbit coupling, so its gap with that may be too wide."]}, "run_times": {"this_property": ["Our DFT code, r²SCAN+rVV10 single point with density of states (42 atoms, 75 k-points, 500-point k-mesh for the density of states): 94 s on 16 vCPUs (AMD EPYC)."]}}